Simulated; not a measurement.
{"formula": "SrAl2Si2", "space_group": "P-3m1", "property": "shifts of the vibrations at Γ with pressure", "method": {"name": "harmonic modes at Γ, from force constants by perturbation theory in r²SCAN, in cells with 2% less and more volume, with the shape and atoms relaxed", "program": "The DFT code, with our own scripts for the modes and their slopes", "known_error": "In our only test on a metal, Sb, the slope was nearly twice the measured one, while in 14 insulators without moments, half of 62 measured slopes, all under 10 cm⁻¹ per GPa, were met within 0.4."}, "notes": ["A Grüneisen parameter is −d ln ν/d ln V, and a slope is that times the frequency over the bulk modulus, both at zero pressure and 0 K.", "In our tests, two codes' Grüneisen parameters differed by up to 0.15 for lines above 170 cm⁻¹, and mostly by up to 0.4 for those from 90 to 150, and none under 90 was compared. For a line near 90 cm⁻¹ that pressure softens fast, they were −5.9 and −4.4.", "In our tests on 20 non-magnetic metals in r²SCAN, 1.5 times the k-points along each axis changed the highest line's Grüneisen parameter by 3% or less in 18, and by 10 and 14% in the other two.", "The k-points can move a metal's low modes far: in our tests a denser mesh raised one by half in one metal, and made a large imaginary one real in another."], "caution": "Some of these results are doubtful; see the notes after them.", "values": {"highest_mode_slope_cm-1_per_GPa": 6.9, "highest_mode_gruneisen_parameter": 1.17, "least_gruneisen_parameter_of_modes_from_50_cm-1": 0.95, "modes": [{"frequency_cm-1": 112, "symmetry": "Eg", "allowed_in": "Raman", "gruneisen_parameter": 1.7, "slope_cm-1_per_GPa": 3.0, "kinetic_energy_and_motion": "Si 53%, Al 47%"}, {"frequency_cm-1": 130, "symmetry": "Eu", "allowed_in": "infrared", "gruneisen_parameter": 2.2, "slope_cm-1_per_GPa": 4.4, "kinetic_energy_and_motion": "Sr 55%, Al 26%, Si 19%"}, {"frequency_cm-1": 169, "symmetry": "A2u", "allowed_in": "infrared", "gruneisen_parameter": 2.1, "slope_cm-1_per_GPa": 5.7, "kinetic_energy_and_motion": "Sr 55%, Si 30%, Al 15%"}, {"frequency_cm-1": 241, "symmetry": "A1g", "allowed_in": "Raman", "gruneisen_parameter": 1.1, "slope_cm-1_per_GPa": 4.2, "kinetic_energy_and_motion": "Al 86%"}, {"frequency_cm-1": 319, "symmetry": "A1g", "allowed_in": "Raman", "gruneisen_parameter": 1.13, "slope_cm-1_per_GPa": 5.7, "kinetic_energy_and_motion": "Si 86%; stretches Al–Si"}, {"frequency_cm-1": 347, "symmetry": "A2u", "allowed_in": "infrared", "gruneisen_parameter": 0.95, "slope_cm-1_per_GPa": 5.2, "kinetic_energy_and_motion": "Al 58%, Si 42%; stretches Al–Si"}, {"frequency_cm-1": 370, "symmetry": "Eu", "allowed_in": "infrared", "gruneisen_parameter": 1.13, "slope_cm-1_per_GPa": 6.6, "kinetic_energy_and_motion": "Si 53%, Al 47%; stretches Al–Si"}, {"frequency_cm-1": 374, "symmetry": "Eg", "allowed_in": "Raman", "gruneisen_parameter": 1.17, "slope_cm-1_per_GPa": 6.9, "kinetic_energy_and_motion": "Al 53%, Si 47%; stretches Al–Si"}], "bulk_modulus_GPa": 63, "percent_change_of_axes_for_1_percent_of_volume": {"a": 0.3, "c": 0.4}}, "measured": ["Measured: bulk modulus 64 GPa (alpha, trigonal CaAl2Si2-type, powder, 300 K, high-pressure synchrotron XRPD)."], "structure": {"cell": {"a": 4.191, "c": 7.443}, "sites": [["Sr", "1a", 0, 0, 0], ["Al", "2d", "1/3", "2/3", 0.3755], ["Si", "2d", "1/3", "2/3", 0.7226]], "relaxed_in": "r²SCAN", "starting_structure": "a calculated one from the Materials Project"}, "ground_state": {"method": "r²SCAN", "program": "dft", "energy_above_hull_meV_per_atom": 0, "magnetic_order": "none"}, "notes_on_the_results": {"notes": ["If it's really a metal, free electrons largely hide the infrared lines.", "A separate calculation of its harmonic spectrum, by frozen waves, found no imaginary mode at its own wavevectors.", "The remaining notes are on the crystal's structure and ground state.", "Learned potentials relaxed some other structures of this formula and put them higher, and DFT didn't calculate them, so one may still be lower."]}, "run_times": {"this_property": ["r²SCAN relaxation in a fixed cell, 5 runs (5 atoms, 972 k-points): from 6 s (1 step) to 9 s (3 steps) on 16 vCPUs (AMD EPYC), summing to 35 s.", "r²SCAN DFPT Γ-point phonons with their ground state, 3 runs (5 atoms, 972 k-points): 50 to 56 s each on 16 vCPUs, summing to 2.6 min.", "Together these used 52 vCPU-minutes."]}}